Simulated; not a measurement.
{"material": "amorphous SiO₂/largely crystalline HfO₂ with an oxide layer of 50% Li and 50% Ti", "family": "dipole layers between amorphous silica and largely crystalline hafnia", "design": {"dopant": "Li", "codopant": "Ti", "share": 50}, "added_cations_1e14_per_cm2": {"Li": 3.63, "Ti": 3.63}, "method": "Learned potentials made this structure. NEP89 quenched the two films, and PET-MAD relaxed them, and then, with every mass set to 25 u, melted the middle of the stack at 5000 K, held it at 3200 K for 4.5 ps, cooled it to 1400 K in 9 ps and then to 100 K, and relaxed it. r²SCAN at 500 eV (PAW, Γ point, dipole correction) then relaxed it for up to 12 steps, towards 0.12 eV/Å. Atoms tagged 0 stayed where the potentials put them, and those tagged 2 moved as one body. The undoped stacks' and crystalline oxides' values were calculated beforehand in the DFT code, with the same PAW files. A threshold shift is the vacuum step of a blank, which is the same stack with a layer of HfO₂, less this stack's.", "check_against_measurements": "This method missed its check: for six elements, differences between mean shifts were 0.32 V off, where 0.25 was allowed and predicting no change gives 0.44. That supports a large change's direction, and not its size. The other quantities are unchecked. No measured shift was compared for Li. Measured with Ti alone, in other stacks: about +0.25 V for 1 nm of its oxide (Maeng et al., Applied Physics Letters 96, 082905, 2010).", "limits": "There is no silicon channel, gate metal or fixed charge, and the layer was put at the interface by hand. The potentials have no explicit long-range electrostatics. PET-MAD's energies favour large dipoles more than r²SCAN's do, so it probably exaggerates differences between layers. The slab's free faces can set its gap. The melt's height is fixed by an assumed volume for each oxide, which the added thickness mostly repeats.", "note": "This is one small glass. Its step scatters from glass to glass by 0.6 to 1.2 V, depending on the layer, so only the mean of many is a prediction. A state's shares are as the DFT code divides it among the atoms, and another division would give other shares.", "zero_of_the_shifts": "The blank only adds HfO₂ to HfO₂, which should shift nothing, yet its vacuum step lies 0.26 ± 0.05 V from that of the stack with no layer, for an unknown cause. So the zero of these shifts is unsure by about that much, and those from the blank were mostly more negative than the measured ones.", "threshold_shift_of_all_cells_V": {"mean": -0.652, "standard_error": 0.075, "cells": 128, "mean_from_the_stack_with_no_layer": -0.387}, "r2SCAN": {"vacuum_step_hafnia_less_silica_eV": -0.634, "slab_gap_eV": 2.149, "highest_filled_state_shares": {"O": 0.93, "Si": 0.05, "Hf": 0.0, "Ti": 0.0, "Li": 0.02}, "lowest_empty_state_shares": {"O": 0.18, "Si": 0.01, "Hf": 0.01, "Ti": 0.8, "Li": 0.0}, "threshold_shift_V": -0.891, "largest_force_left_eV_per_angstrom": 0.046, "dopants": {"Li": {"effective_coordination_number": 3.53, "oxygen_bond_angstrom": 2.006, "share_of_its_oxygens_on_Si": 0.67, "share_of_its_oxygens_on_Hf": 0.33}, "Ti": {"effective_coordination_number": 4.53, "oxygen_bond_angstrom": 1.882, "share_of_its_oxygens_on_Si": 0.38, "share_of_its_oxygens_on_Hf": 0.5}}, "Si_O_Si_bridges": 43, "oxygens_on_one_Si": 10, "O_O_bonds": 0}, "structure_from_the_learned_potentials": {"cell_angstrom": [10.5, 10.5, 28.0], "elements": "O Si Si O O O Si O O O O Si O Si Si O Si Si O O O Si Si O O O O O O O O O Si O O O Si Si O O O Si O O O O Si O Si O Si O O O O Si O O Si Si O O Si Si O O Si O Si O O O Hf O O Hf O O Hf O O O Hf Hf Hf O O Hf O O Hf O O Hf O O O Hf O O O O O O Hf Hf O O O O O O O O O O O Hf Hf O O O O O O Hf Hf O O Hf O O Hf Hf Hf O O O O Hf O Hf Hf Hf O O Ti Ti Li Ti O O Ti O O Li O O Li O Li O", "tags": "110111100111101011111011101101111001010000000011000001100111110010010000122122112221122122111222111111122111211212221221112122122211222221111221111111111111111111", "positions_angstrom": [[2.47, 0.525, 10.728], [1.623, 7.852, 9.183], [0.545, 3.571, 8.705], [1.362, 2.404, 9.397], [0.002, 4.565, 9.905], [7.83, 3.201, 12.172], [4.581, 2.359, 11.387], [4.433, 6.752, 5.118], [5.133, 9.379, 5.614], [9.119, 1.836, 9.868], [4.847, 5.514, 9.354], [9.948, 6.023, 10.349], [10.329, 10.385, 13.314], [8.955, 9.348, 6.754], [3.815, 0.246, 13.513], [5.259, 4.156, 5.174], [9.511, 7.143, 13.002], [9.177, 9.977, 12.224], [0.626, 7.62, 13.008], [5.321, 1.773, 10.058], [6.582, 5.662, 12.287], [8.358, 6.497, 8.008], [3.393, 9.74, 10.922], [5.3, 3.676, 11.989], [3.11, 2.956, 11.158], [4.256, 7.725, 7.555], [8.644, 6.478, 9.567], [9.575, 5.924, 11.903], [6.817, 6.023, 7.932], [4.638, 1.243, 12.542], [8.677, 8.47, 12.612], [7.999, 0.572, 12.537], [5.759, 0.334, 9.366], [9.848, 2.943, 7.731], [9.446, 10.3, 7.968], [3.551, 9.422, 12.519], [4.066, 5.213, 5.552], [1.836, 1.999, 10.883], [5.896, 3.523, 7.584], [5.955, 1.586, 5.659], [10.474, 4.151, 5.441], [6.244, 3.152, 6.038], [1.408, 8.662, 7.792], [2.59, 8.597, 5.551], [10.284, 9.016, 5.829], [8.441, 7.936, 7.328], [6.774, 4.272, 11.546], [7.292, 10.429, 9.529], [6.064, 0.06, 6.272], [7.864, 3.404, 5.852], [1.165, 8.214, 6.258], [2.559, 4.74, 5.104], [1.379, 4.453, 7.607], [9.59, 9.916, 10.662], [0.768, 2.154, 12.07], [1.242, 4.994, 6.056], [0.971, 6.608, 6.087], [2.433, 6.475, 8.994], [7.993, 2.01, 13.314], [8.898, 0.354, 9.46], [4.794, 9.767, 10.148], [6.981, 4.216, 9.936], [9.262, 3.897, 6.516], [3.867, 6.323, 8.345], [2.497, 8.547, 10.34], [5.434, 0.229, 7.772], [4.122, 8.143, 5.957], [0.411, 7.287, 10.075], [6.134, 4.733, 8.645], [9.126, 5.378, 7.158], [7.634, 10.082, 6.115], [3.843, 5.244, 7.151], [2.06, 10.361, 18.782], [5.611, 7.641, 21.079], [5.61, 10.364, 20.886], [0.588, 2.275, 17.233], [9.111, 7.641, 21.078], [7.363, 5.155, 22.84], [7.279, 6.508, 15.616], [9.186, 6.151, 17.199], [9.113, 10.364, 20.886], [0.36, 2.714, 22.89], [9.111, 3.862, 22.467], [8.987, 4.758, 18.624], [7.378, 2.738, 16.386], [3.86, 5.155, 22.841], [9.109, 2.39, 21.078], [0.311, 7.395, 17.634], [3.86, 7.963, 22.892], [7.36, 2.713, 22.896], [6.067, 10.197, 16.152], [0.222, 8.21, 15.693], [5.708, 6.779, 14.446], [9.112, 9.111, 22.469], [0.362, 7.963, 22.892], [0.362, 10.406, 22.843], [0.402, 3.848, 18.741], [2.167, 4.899, 18.797], [7.314, 4.539, 15.529], [4.885, 9.19, 17.321], [7.064, 3.781, 18.242], [7.51, 8.714, 15.832], [2.07, 6.009, 17.045], [0.36, 5.156, 22.841], [2.112, 3.861, 22.467], [3.816, 7.524, 17.231], [5.582, 6.371, 17.102], [2.365, 3.488, 17.208], [7.361, 10.404, 22.843], [3.738, 0.946, 19.273], [7.442, 6.117, 19.291], [9.113, 5.115, 20.883], [4.114, 3.85, 18.844], [2.112, 10.364, 20.886], [5.612, 5.115, 20.884], [5.612, 2.39, 21.08], [5.525, 1.696, 16.77], [5.612, 3.862, 22.467], [7.36, 6.526, 21.367], [2.417, 0.854, 13.988], [0.488, 6.3, 19.27], [9.245, 3.171, 17.041], [2.112, 2.39, 21.078], [7.847, 0.629, 16.778], [3.861, 2.714, 22.893], [3.861, 1.275, 21.369], [5.71, 5.238, 18.784], [7.362, 7.963, 22.894], [2.11, 5.115, 20.884], [2.111, 9.111, 22.468], [2.382, 0.973, 17.133], [3.828, 6.411, 19.112], [0.36, 6.525, 21.366], [5.612, 9.112, 22.469], [0.36, 1.275, 21.368], [2.111, 7.642, 21.076], [3.861, 10.405, 22.844], [0.535, 1.116, 18.999], [1.13, 3.01, 15.165], [9.282, 9.783, 16.292], [2.128, 8.498, 18.046], [7.36, 1.276, 21.369], [3.86, 6.526, 21.366], [3.909, 2.166, 17.754], [8.872, 6.48, 14.316], [6.94, 1.941, 14.52], [2.233, 4.453, 15.481], [0.613, 1.46, 13.937], [9.596, 4.47, 14.642], [4.906, 5.531, 13.336], [4.828, 10.136, 14.602], [9.426, 2.448, 13.944], [1.447, 7.373, 14.642], [10.499, 0.796, 15.866], [3.664, 6.509, 12.687], [2.164, 7.158, 11.771], [3.102, 7.773, 15.306], [3.792, 4.483, 14.645], [9.575, 2.902, 11.186], [1.061, 5.613, 14.663], [4.403, 8.11, 13.879], [9.875, 9.088, 17.997]]}, "structure_after_r2SCAN": {"cell_angstrom": [10.5, 10.5, 28.0], "elements": "O Si Si O O O Si O O O O Si O Si Si O Si Si O O O Si Si O O O O O O O O O Si O O O Si Si O O O Si O O O O Si O Si O Si O O O O Si O O Si Si O O Si Si O O Si O Si O O O Hf O O Hf O O Hf O O O Hf Hf Hf O O Hf O O Hf O O Hf O O O Hf O O O O O O Hf Hf O O O O O O O O O O O Hf Hf O O O O O O Hf Hf O O Hf O O Hf Hf Hf O O O O Hf O Hf Hf Hf O O Ti Ti Li Ti O O Ti O O Li O O Li O Li O", "tags": "110111100111101011111011101101111001010000000011000001100111110010010000122122112221122122111222111111122111211212221221112122122211222221111221111111111111111111", "positions_angstrom": [[2.569, 0.564, 10.729], [1.655, 7.892, 9.186], [0.545, 3.571, 8.705], [1.449, 2.489, 9.448], [0.017, 4.592, 9.876], [8.091, 3.239, 12.14], [4.722, 2.387, 11.358], [4.433, 6.752, 5.118], [5.133, 9.379, 5.614], [9.248, 1.87, 9.857], [4.851, 5.507, 9.358], [9.985, 6.06, 10.31], [10.498, 10.356, 13.527], [8.955, 9.348, 6.754], [4.09, 0.256, 13.476], [5.259, 4.156, 5.174], [9.952, 7.19, 12.95], [9.446, 10.022, 12.287], [1.052, 7.595, 12.801], [5.369, 1.815, 9.98], [6.82, 5.667, 12.143], [8.358, 6.497, 8.008], [3.468, 9.762, 10.921], [5.511, 3.67, 11.951], [3.235, 2.983, 11.227], [4.256, 7.725, 7.555], [8.631, 6.456, 9.576], [9.786, 5.957, 11.886], [6.817, 6.023, 7.932], [4.862, 1.236, 12.457], [9.026, 8.477, 12.606], [8.268, 0.621, 12.572], [5.82, 0.357, 9.353], [9.848, 2.943, 7.731], [9.446, 10.3, 7.968], [3.702, 9.44, 12.512], [4.066, 5.213, 5.552], [1.946, 2.041, 10.921], [5.896, 3.523, 7.584], [5.955, 1.586, 5.659], [10.474, 4.151, 5.441], [6.244, 3.152, 6.038], [1.408, 8.662, 7.792], [2.59, 8.597, 5.551], [10.284, 9.016, 5.829], [8.441, 7.936, 7.328], [6.982, 4.235, 11.475], [7.363, 10.497, 9.557], [6.064, 0.06, 6.272], [7.864, 3.404, 5.852], [1.165, 8.214, 6.258], [2.559, 4.74, 5.104], [1.379, 4.453, 7.607], [9.762, 10.002, 10.69], [0.882, 2.155, 12.12], [1.242, 4.994, 6.056], [0.971, 6.608, 6.087], [2.464, 6.491, 9.058], [8.225, 2.072, 13.323], [8.986, 0.384, 9.482], [4.87, 9.785, 10.142], [7.056, 4.17, 9.862], [9.262, 3.897, 6.516], [3.867, 6.323, 8.345], [2.559, 8.576, 10.331], [5.434, 0.229, 7.772], [4.122, 8.143, 5.957], [0.376, 7.352, 9.959], [6.134, 4.733, 8.645], [9.126, 5.378, 7.158], [7.634, 10.082, 6.115], [3.843, 5.244, 7.151], [2.811, 10.344, 18.68], [6.356, 7.587, 20.969], [6.355, 10.31, 20.776], [1.231, 2.254, 17.245], [9.855, 7.587, 20.968], [8.107, 5.101, 22.73], [7.712, 6.54, 15.484], [9.96, 6.007, 17.069], [9.858, 10.31, 20.776], [1.105, 2.66, 22.78], [9.856, 3.808, 22.357], [9.653, 4.698, 18.516], [8.025, 2.723, 16.227], [4.605, 5.101, 22.731], [9.854, 2.336, 20.968], [0.919, 7.396, 17.436], [4.605, 7.909, 22.782], [8.105, 2.659, 22.786], [6.621, 10.257, 15.905], [0.972, 8.187, 15.456], [6.134, 6.765, 14.326], [9.857, 9.057, 22.359], [1.106, 7.909, 22.782], [1.106, 10.352, 22.733], [1.095, 3.824, 18.685], [2.842, 4.921, 18.692], [7.992, 4.574, 15.403], [5.508, 9.219, 17.147], [7.666, 3.793, 18.05], [7.995, 8.696, 15.579], [2.747, 5.978, 16.908], [1.104, 5.102, 22.731], [2.856, 3.807, 22.357], [4.437, 7.558, 17.11], [6.227, 6.396, 16.991], [3.0, 3.478, 17.099], [8.105, 10.35, 22.733], [4.476, 0.944, 19.161], [8.155, 6.073, 19.166], [9.857, 5.061, 20.773], [4.784, 3.863, 18.733], [2.856, 10.31, 20.776], [6.356, 5.061, 20.774], [6.356, 2.336, 20.97], [6.234, 1.649, 16.793], [6.356, 3.808, 22.357], [8.105, 6.472, 21.257], [2.711, 0.905, 13.958], [1.236, 6.348, 19.128], [9.854, 3.054, 17.087], [2.856, 2.335, 20.968], [8.494, 0.618, 16.257], [4.606, 2.66, 22.783], [4.605, 1.221, 21.259], [6.388, 5.244, 18.679], [8.106, 7.909, 22.784], [2.855, 5.061, 20.774], [2.856, 9.057, 22.358], [3.057, 0.989, 17.05], [4.516, 6.413, 18.997], [1.105, 6.471, 21.256], [6.356, 9.057, 22.359], [1.104, 1.221, 21.258], [2.855, 7.587, 20.966], [4.606, 10.351, 22.734], [1.248, 1.034, 18.936], [1.528, 3.096, 15.116], [9.879, 9.699, 15.812], [2.748, 8.503, 17.92], [8.105, 1.221, 21.259], [4.605, 6.472, 21.256], [4.588, 2.181, 17.668], [9.424, 6.57, 14.326], [7.077, 2.054, 14.432], [2.76, 4.493, 15.432], [0.935, 1.559, 14.075], [9.937, 4.659, 14.747], [5.228, 5.58, 13.26], [5.195, 10.16, 14.483], [9.592, 2.458, 14.143], [2.157, 7.381, 14.339], [11.12, 0.813, 15.832], [3.904, 6.607, 12.752], [2.486, 6.958, 11.577], [3.719, 7.809, 15.224], [4.31, 4.476, 14.567], [9.771, 2.92, 11.169], [1.68, 5.663, 14.533], [4.922, 8.207, 13.773], [10.309, 8.994, 17.58]]}, "run_times": ["melt and quench of 2 cells with the learned potential PET-MAD, 64 runs (162 atoms): 2,114 to 5,623 s each on 4 vCPUs (AMD EPYC, Intel Xeon).", "r²SCAN relaxation, 128 runs (162 atoms): 72 to 1,006 s each on 16 vCPUs (AMD EPYC, Intel Xeon).", "HSE06 single point, 4 runs (162 atoms): 407 to 1,090 s each on 16 vCPUs (AMD EPYC, Intel Xeon)."]}